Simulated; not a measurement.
{"formula": "C9H8F7NSi", "space_group": "P-1", "property": "orbital make-up of the electronic states", "method": {"name": "r²SCAN+rVV10, with Löwdin's projections of the states", "program": "our DFT code", "known_error": "In our tests on 61 crystals, our DFT code and VASP agreed within 0.05 eV on a centre and 1 point on a share nine times in ten, but another choice of orbitals often changes a share by 10 to 60% of itself, and typically moves a centre by 0.1 eV, or by 0.3 for an early metal's d and 0.7 for a metal's p."}, "notes": ["Our DFT code projects the states on free atoms' orbitals, made orthogonal by Löwdin's method, and our own script averages over energy, so counts and shares are approximate.", "A shell's centre is the mean energy of the middle 80% of its filled states, over all its element's atoms, and its marks are the means around their 10% and 90% points. Its count includes its share of the bonds, so a formally empty shell has one too.", "What a shell has below the lowest energy that is counted, as in the 2s bands of N, O and F, is left out, so its count can be short.", "Energies are from the valence-band top, and states are counted down to −12 eV. A shell may have gaps between its marks, so its centre is a mean and needn't be a level. Weight in a distant band can pull a mark far out, and the centre too.", "The shares of the highest filled and the lowest empty state are means over any states that are degenerate with them. Those within 0.3 eV can differ, since a flatter band nearby can outweigh that state.", "The rest of the states lies in shells that aren't named, such as most elements' outer s, or in no orbital, as between the atoms.", "The remaining notes are on the crystal's structure and ground state.", "In a crystal of molecules, the gap in r²SCAN+rVV10 was typically 35 to 45% narrower than by G₀W₀ in our tests."], "caution": "The crystal's structure or ground state is in some doubt; see the notes after the results.", "values": {"filled_shells": {"N 2p": {"electrons_per_atom": 3.2, "centre_eV": -3.52, "lower_mark_eV": -7.1, "upper_mark_eV": -0.1}, "H 1s": {"electrons_per_atom": 0.7, "centre_eV": -5.22, "lower_mark_eV": -9.3, "upper_mark_eV": -2.3}, "Si 3p": {"electrons_per_atom": 1.0, "centre_eV": -6.26, "lower_mark_eV": -8.7, "upper_mark_eV": -3.0}, "C 2p": {"electrons_per_atom": 2.5, "centre_eV": -5.76, "lower_mark_eV": -9.8, "upper_mark_eV": -2.1}, "F 2p": {"electrons_per_atom": 5.2, "centre_eV": -6.88, "lower_mark_eV": -9.6, "upper_mark_eV": -4.6}}, "shares_within_0.3_eV_of_the_valence_band_top_percent": {"N 2p": 63, "H 1s": 20, "C 2p": 7, "Si 3p": 1, "F 2p": 1, "the rest": 9}, "shares_within_0.3_eV_of_the_conduction_band_bottom_percent": {"C 2p": 80, "F 2p": 7, "Si 3p": 6, "H 1s": 1, "the rest": 6}, "shares_of_the_highest_filled_state_percent": {"N 2p": 62, "H 1s": 20, "C 2p": 7, "Si 3p": 1, "F 2p": 1, "the rest": 9}, "shares_of_the_lowest_empty_state_percent": {"C 2p": 79, "F 2p": 7, "Si 3p": 7, "H 1s": 1, "the rest": 7}}, "structure": {"cell": {"a": 5.382, "b": 10.88, "c": 9.993, "alpha": 69.49, "beta": 81.95, "gamma": 74.74}, "sites": [["N", "2i", 0.215, 0.4449, 0.3305], ["H", "2i", -0.1553, 0.6742, 0.4579], ["H", "2i", 0.119, 0.4544, 0.7835], ["H", "2i", -0.022, 0.7156, 0.5852], ["H", "2i", 0.0961, 0.4333, 0.1392], ["H", "2i", 0.1282, 0.5665, 0.5409], ["H", "2i", 0.4441, 0.2708, 0.2851], ["H", "2i", 0.5598, 0.3171, 0.4144], ["H", "2i", 0.587, 0.4115, 0.2312], ["Si", "2i", 0.2057, 0.6561, 0.0822], ["C", "2i", -0.0567, 0.6319, 0.558], ["C", "2i", -0.0009, 0.0014, 0.7115], ["C", "2i", 0.0864, 0.5061, 0.1949], ["C", "2i", 0.1015, 0.1082, 0.8624], ["C", "2i", 0.1271, 0.7929, 0.1636], ["C", "2i", 0.2312, 0.9018, 0.3172], ["C", "2i", 0.1671, 0.0063, 0.802], ["C", "2i", 0.2885, 0.8008, 0.256], ["C", "2i", 0.4641, 0.3566, 0.314], ["F", "2i", 0.0787, 0.7167, 0.9315], ["F", "2i", 0.0569, 0.9053, 0.6523], ["F", "2i", 0.2695, 0.1083, 0.9493], ["F", "2i", 0.3938, 0.9078, 0.4026], ["F", "2i", 0.3873, 0.9132, 0.8318], ["F", "2i", 0.5105, 0.7079, 0.2892], ["F", "2i", 0.4907, 0.3759, 0.9518]], "relaxed_in": "r²SCAN+rVV10", "starting_structure": "a measured one from the Crystallography Open Database"}, "ground_state": {"method": "r²SCAN+rVV10", "program": "our DFT code", "energy_above_hull_meV_per_atom": 443, "magnetic_order": "none"}, "notes_on_the_results": {"notes": ["The remaining notes are on the crystal's structure and ground state.", "The crystal's relaxation moved far from the starting structure.", "Its volume ends 11% smaller and its cell's a ends 9% shorter than in the measured structure from which it began. The calculation leaves out thermal and zero-point expansion."]}, "run_times": {"this_property": ["Our DFT code, r²SCAN+rVV10 single point with density of states (52 atoms, 45 k-points, 396-point k-mesh for the density of states): 1.9 min on 16 vCPUs (AMD EPYC)."]}}